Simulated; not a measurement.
{"formula": "LuS", "space_group": "Fm-3m", "property": "Raman spectrum", "method": {"name": "harmonic modes at Γ, from force constants by perturbation theory in r²SCAN", "program": "The DFT code, with our own scripts for the modes and their symmetries", "known_error": "In our tests on 8 metals, half of 23 measured Raman lines were met within 2.1%, but three were 13 to 15% off."}, "notes": ["The k-points can move a metal's low modes far: in our tests a denser mesh raised one by half in one metal, and made a large imaginary one real in another."], "values": {"lines_allowed_by_symmetry": 0, "strongest_line_cm-1": null, "strongest_line_percent_of_area": null, "strongest_line_efficiency_1e-9_per_cm_per_sr": 0, "total_efficiency_1e-9_per_cm_per_sr": 0, "lines": [], "optical_modes_by_where_symmetry_allows_them": {"infrared": "T1u"}}, "structure": {"cell": {"a": 5.361}, "sites": [["Lu", "4a", 0, 0, 0], ["S", "4b", 0.5, 0.5, 0.5]], "relaxed_in": "r²SCAN", "starting_structure": "a measured one from the Crystallography Open Database"}, "ground_state": {"method": "r²SCAN", "program": "dft", "energy_above_hull_meV_per_atom": 0, "magnetic_order": "none"}, "notes_on_the_results": {"notes": ["There is no first-order Raman line. Weaker scattering by pairs of phonons isn't calculated.", "A separate calculation of its harmonic spectrum, by frozen waves, found no imaginary mode at its own wavevectors."]}, "run_times": {"this_property": ["r²SCAN DFPT Γ-point phonons with their ground state (2 atoms, 17×17×17 k-mesh): 24 s on 16 vCPUs (Intel Xeon)."]}}